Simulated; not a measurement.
{"formula": "NiPd5Ga2", "space_group": "Pbam", "property": "electric field gradients and quadrupole couplings", "method": {"name": "r²SCAN", "program": "our DFT code", "known_error": "In our tests on 74 crystals, none a known magnet or with a U, 83 quadrupole couplings lay typically 10% from the measured ones, but small ones can be far off, and in four salts with nearly degenerate d orbitals Fe's Mössbauer splittings were mostly 1.6 to 3 times too large."}, "notes": ["The gradients are for atoms at rest. Vzz is the tensor's principal value of largest size. A coupling is the size of eQVzz/h, for the isotope's tabulated quadrupole moment Q (Stone, IAEA, INDC(NDS)-0833, 2021). A site's number counts its element's sites in the structure's order.", "The gradient at Ni is less sure than the known error says. In our repeats of gradients over 0.3 × 10²¹ V/m² that passed our other checks, our DFT code's and VASP's sizes differed by over a quarter at 17 of 48 sites of Ni and 12 of 44 of Ir, against 4% of all others.", "The gradients are those of the magnetic state, whose order, uneven filling of the orbitals or slight distortion can give a site a gradient or an asymmetry that the structure's symmetry forbids. Where it makes a site's atoms differ, the largest is given. An NQR line leaves out the hyperfine field of that order, which would split it.", "The remaining notes are on the crystal's structure and ground state.", "r²SCAN can give a metal moments that are too large, or that the real one lacks, and can choose the wrong order."], "caution": "Some of these results are doubtful; see the notes after them.", "structure": {"cell": {"a": 5.378, "b": 10.593, "c": 3.982}, "sites": [["Ni", "2a", 0, 0, 0], ["Pd", "2c", 0, 0.5, 0], ["Pd", "4g", 0.0821, 0.2349, 0], ["Pd", "4h", 0.2024, 0.8875, 0.5], ["Ga", "4h", 0.193, 0.6319, 0.5]], "relaxed_in": "r²SCAN", "starting_structure": "a calculated one from the Alexandria database"}, "values": {"sites": {"Ni": {"Vzz_1e21_V_per_m2": 2.98, "asymmetry": 0.34, "isotope": "61Ni", "quadrupole_coupling_size_MHz": 11.7, "highest_NQR_line_MHz": 5.95}, "Pd1": {"Vzz_1e21_V_per_m2": -6.13, "asymmetry": 0.18, "isotope": "105Pd", "quadrupole_coupling_size_MHz": 97.9, "highest_NQR_line_MHz": 29.2}, "Pd2": {"Vzz_1e21_V_per_m2": -6.14, "asymmetry": 0.02, "isotope": "105Pd", "quadrupole_coupling_size_MHz": 98.0, "highest_NQR_line_MHz": 29.4}, "Pd3": {"Vzz_1e21_V_per_m2": -5.35, "asymmetry": 0.26, "isotope": "105Pd", "quadrupole_coupling_size_MHz": 85.3, "highest_NQR_line_MHz": 25.3}, "Ga": {"Vzz_1e21_V_per_m2": 2.25, "asymmetry": 0.11, "Vzz_axis": "at 85° to its shortest bond (to Pd)", "isotope": "69Ga", "quadrupole_coupling_size_MHz": 9.29, "highest_NQR_line_MHz": 4.65}}}, "ground_state": {"method": "r²SCAN", "program": "our DFT code", "energy_above_hull_meV_per_atom": 66, "magnetic_order": "ferromagnetic"}, "notes_on_the_results": {"notes": ["Among the atoms of Ga, Vzz lies along 2 different directions.", "By Löwdin's projections, Ga's p orbital along the axis of Vzz holds 0.72 electrons, and the two across it 0.73 each on average. These counts move charge from anions to cations, so they compare only between sites with like neighbours, and to about 0.03 electron. In our tests an imbalance of under 0.2 electron followed the gradient poorly.", "The gradient at Pd1, Pd2 and Pd3 is what is left of large parts that cancel. In our repeats of gradients over 0.3 × 10²¹ V/m² that passed our other checks, our DFT code's and VASP's sizes differed by over a quarter at 3 of 36 sites of Pd and 12 of 55 of Pt.", "At Ni, Pd1, Pd2 and Pd3, a coarser mesh of k-points may change the gradient by up to a quarter, or by 0.04 × 10²¹ V/m² where it is small."]}, "run_times": {"this_property": ["Our DFT code, r²SCAN single point with electric field gradients, with its SCF unconverged, 4 runs (16 atoms, spin-polarised): from 5.3 min (400 k-points) to 24 min (768 k-points) on 16 vCPUs, summing to 49 min.", "Our DFT code, r²SCAN single point with electric field gradients, 2 runs (16 atoms, spin-polarised): 6.4 min (400 k-points) and 11 min (768 k-points) on 32 vCPUs (Intel Xeon).", "Our DFT code, r²SCAN single point, with its SCF unconverged (16 atoms, 400 k-points, spin-polarised): 2.1 min on 16 vCPUs (AMD EPYC).", "Our DFT code, r²SCAN single point (16 atoms, 400 k-points, spin-polarised): 5.2 min on 32 vCPUs (Intel Xeon).", "Together these used 25 vCPU-hours."]}}